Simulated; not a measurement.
{"series": "Core levels after adsorption of compounds of Co on bare Ru(0001)", "what_changes": "the ligands", "about": "These values are gathered from the members' own records, and the series may have further members that aren't given here. A pair of members is compared in the methods that have both. The methods disagree on it if two put it in opposite orders, each by more than any stated margin, and it's otherwise too close to tell if one is within that margin. Signs are counted likewise. A percentage is null where the mean size is within the margin. Agreement between methods doesn't show that they're right.", "quantities": [{"quantity": "Co 2p3/2 binding energy from the Fermi level, in eV", "methods_and_checks": ["Plane-wave PAW DFT in VASP 6.6.1, as the difference of total energies with and without a core hole, corrected on a surface for the hole's periodic images. Each functional takes the same structure, which r²SCAN+rVV10 in our DFT code relaxed, mostly from a learned potential's proposal. Each element's binding energies are tied to one measured line, so the functionals' agreement on their size shows little, and it's their changes between members that test them. The runs have a frozen core, and on our test molecules r²SCAN's 2p shifts of Al, Si, P and S were on average 6 to 7% larger than all-electron PySCF's, by up to 0.6 eV, and some metals' were off by as large a share or more. A small shift whose initial- and final-state parts nearly cancel can be off by a larger one. A member with unlike atoms of an element gives the sort that its note names. Unless the quantity names an element, that atom can be of another element from one member to the next, as the one that binds comes first. Outside metals each face has its own zero, its vacuum level, so a change of binding energy between faces includes that of their potentials, and spectra wouldn't show it as it stands. Members can differ in their site and coverage, and their own records have the known errors."], "members": [{"member": "Co(CO)3(NO)", "note": "2p3/2 of Co in Co(CO)3(NO), bonded to 3 C and N, and to 2 Ru of the surface; its own record has a doubt; its sort is unchecked against measurements", "r²SCAN": 779.16, "RPBE": 779.21, "PBEsol": 779.22}, {"member": "CoCp(CO)2", "note": "2p3/2 of Co in CoCp(CO)2, bonded to 7 C, and to 2 Ru of the surface; its sort is unchecked against measurements", "r²SCAN": 779.07, "RPBE": 779.09, "PBEsol": 779.11}, {"member": "CoCp2", "note": "2p3/2 of Co in CoCp2, bonded to 10 C; its own record has a doubt; its sort is unchecked against measurements", "r²SCAN": 778.36, "RPBE": 778.31, "PBEsol": 778.32}], "agreement": {"margin": 0.1, "all methods": {"on_each_member's_sign": {"agree": 3, "disagree": 0}, "on_each_pair's_order": {"agree": 2, "disagree": 0, "too_close_to_tell": 1}}, "RPBE against r²SCAN": {"on_each_member's_sign": {"agree": 3, "disagree": 0}, "on_each_pair's_order": {"agree": 2, "disagree": 0, "too_close_to_tell": 1}, "mean_difference": 0.00667, "mean_absolute_difference_as_percent_of_the_mean_size": 0.0, "mean_absolute_difference_in_changes_between_members_as_percent_of_their_mean_size": 12.5}, "PBEsol against r²SCAN": {"on_each_member's_sign": {"agree": 3, "disagree": 0}, "on_each_pair's_order": {"agree": 2, "disagree": 0, "too_close_to_tell": 1}, "mean_difference": 0.02, "mean_absolute_difference_as_percent_of_the_mean_size": 0.0, "mean_absolute_difference_in_changes_between_members_as_percent_of_their_mean_size": 12.5}}}, {"quantity": "shift of the named atom's line from the free molecule's, in eV", "methods_and_checks": ["Plane-wave PAW DFT in VASP 6.6.1, as the difference of total energies with and without a core hole, corrected on a surface for the hole's periodic images. Each functional takes the same structure, which r²SCAN+rVV10 in our DFT code relaxed, mostly from a learned potential's proposal. Each element's binding energies are tied to one measured line, so the functionals' agreement on their size shows little, and it's their changes between members that test them. The runs have a frozen core, and on our test molecules r²SCAN's 2p shifts of Al, Si, P and S were on average 6 to 7% larger than all-electron PySCF's, by up to 0.6 eV, and some metals' were off by as large a share or more. A small shift whose initial- and final-state parts nearly cancel can be off by a larger one. A member with unlike atoms of an element gives the sort that its note names. Unless the quantity names an element, that atom can be of another element from one member to the next, as the one that binds comes first. Outside metals each face has its own zero, its vacuum level, so a change of binding energy between faces includes that of their potentials, and spectra wouldn't show it as it stands. Members can differ in their site and coverage, and their own records have the known errors."], "members": [{"member": "Co(CO)3(NO)", "note": "2p3/2 of Co in Co(CO)3(NO), bonded to 3 C and N, and to 2 Ru of the surface; counted from free Co(CO)3(NO)'s Co bonded to N and 3 C; its own record has a doubt; its sort is unchecked against measurements", "r²SCAN": -3.55, "RPBE": -3.5, "PBEsol": -3.29}, {"member": "CoCp(CO)2", "note": "2p3/2 of Co in CoCp(CO)2, bonded to 7 C, and to 2 Ru of the surface; counted from free CoCp(CO)2's Co bonded to 7 C; its sort is unchecked against measurements", "r²SCAN": -2.36, "RPBE": -2.38, "PBEsol": -2.14}], "agreement": {"margin": 0.1, "all methods": {"on_each_member's_sign": {"agree": 2, "disagree": 0}, "on_each_pair's_order": {"agree": 1, "disagree": 0}}, "RPBE against r²SCAN": {"on_each_member's_sign": {"agree": 2, "disagree": 0}, "on_each_pair's_order": {"agree": 1, "disagree": 0}, "mean_difference": 0.015, "mean_absolute_difference_as_percent_of_the_mean_size": 1.2, "mean_absolute_difference_in_changes_between_members_as_percent_of_their_mean_size": 5.9}, "PBEsol against r²SCAN": {"on_each_member's_sign": {"agree": 2, "disagree": 0}, "on_each_pair's_order": {"agree": 1, "disagree": 0}, "mean_difference": 0.24, "mean_absolute_difference_as_percent_of_the_mean_size": 8.1, "mean_absolute_difference_in_changes_between_members_as_percent_of_their_mean_size": 3.4}}}, {"quantity": "O 1s binding energy from the Fermi level, in eV", "methods_and_checks": ["Plane-wave PAW DFT in VASP 6.6.1, as the difference of total energies with and without a core hole, corrected on a surface for the hole's periodic images. Each functional takes the same structure, which r²SCAN+rVV10 in our DFT code relaxed, mostly from a learned potential's proposal. Each element's binding energies are tied to one measured line, so the functionals' agreement on their size shows little, and it's their changes between members that test them. The runs have a frozen core, and on our test molecules r²SCAN's 2p shifts of Al, Si, P and S were on average 6 to 7% larger than all-electron PySCF's, by up to 0.6 eV, and some metals' were off by as large a share or more. A small shift whose initial- and final-state parts nearly cancel can be off by a larger one. A member with unlike atoms of an element gives the sort that its note names. Unless the quantity names an element, that atom can be of another element from one member to the next, as the one that binds comes first. Outside metals each face has its own zero, its vacuum level, so a change of binding energy between faces includes that of their potentials, and spectra wouldn't show it as it stands. Members can differ in their site and coverage, and their own records have the known errors."], "members": [{"member": "Co(CO)3(NO)", "note": "1s of O in Co(CO)3(NO), bonded to N, and to Ru of the surface; its own record has a doubt; its sort is unchecked against measurements", "r²SCAN": 530.56, "RPBE": 530.65, "PBEsol": 530.81}, {"member": "CoCp(CO)2", "note": "1s of O in CoCp(CO)2, bonded to C, and to Ru of the surface; its sort is unchecked against measurements", "r²SCAN": 530.73, "RPBE": 530.75, "PBEsol": 530.89}], "agreement": {"margin": 0.1, "all methods": {"on_each_member's_sign": {"agree": 2, "disagree": 0}, "on_each_pair's_order": {"agree": 0, "disagree": 0, "too_close_to_tell": 1}}, "RPBE against r²SCAN": {"on_each_member's_sign": {"agree": 2, "disagree": 0}, "on_each_pair's_order": {"agree": 0, "disagree": 0, "too_close_to_tell": 1}, "mean_difference": 0.055, "mean_absolute_difference_as_percent_of_the_mean_size": 0.0, "mean_absolute_difference_in_changes_between_members_as_percent_of_their_mean_size": 41.2}, "PBEsol against r²SCAN": {"on_each_member's_sign": {"agree": 2, "disagree": 0}, "on_each_pair's_order": {"agree": 0, "disagree": 0, "too_close_to_tell": 1}, "mean_difference": 0.205, "mean_absolute_difference_as_percent_of_the_mean_size": 0.0, "mean_absolute_difference_in_changes_between_members_as_percent_of_their_mean_size": 52.9}}}, {"quantity": "C 1s binding energy from the Fermi level, in eV", "methods_and_checks": ["Plane-wave PAW DFT in VASP 6.6.1, as the difference of total energies with and without a core hole, corrected on a surface for the hole's periodic images. Each functional takes the same structure, which r²SCAN+rVV10 in our DFT code relaxed, mostly from a learned potential's proposal. Each element's binding energies are tied to one measured line, so the functionals' agreement on their size shows little, and it's their changes between members that test them. The runs have a frozen core, and on our test molecules r²SCAN's 2p shifts of Al, Si, P and S were on average 6 to 7% larger than all-electron PySCF's, by up to 0.6 eV, and some metals' were off by as large a share or more. A small shift whose initial- and final-state parts nearly cancel can be off by a larger one. A member with unlike atoms of an element gives the sort that its note names. Unless the quantity names an element, that atom can be of another element from one member to the next, as the one that binds comes first. Outside metals each face has its own zero, its vacuum level, so a change of binding energy between faces includes that of their potentials, and spectra wouldn't show it as it stands. Members can differ in their site and coverage, and their own records have the known errors."], "members": [{"member": "Co(CO)3(NO)", "note": "1s of C in Co(CO)3(NO), bonded to O and Co, and to 3 Ru of the surface; its own record has a doubt; its sort is unchecked against measurements", "r²SCAN": 285.45, "RPBE": 285.43, "PBEsol": 285.64}, {"member": "CoCp(CO)2", "note": "1s of C in CoCp(CO)2, bonded to O and Co, and to 3 Ru of the surface; its sort is unchecked against measurements", "r²SCAN": 285.26, "RPBE": 285.28, "PBEsol": 285.48}, {"member": "CoCp2", "note": "1s of C in CoCp2, bonded to H, 2 C and Co, and to Ru of the surface; its sort is unchecked against measurements", "r²SCAN": 284.68, "RPBE": 284.78, "PBEsol": 284.88}], "agreement": {"margin": 0.1, "all methods": {"on_each_member's_sign": {"agree": 3, "disagree": 0}, "on_each_pair's_order": {"agree": 3, "disagree": 0}}, "RPBE against r²SCAN": {"on_each_member's_sign": {"agree": 3, "disagree": 0}, "on_each_pair's_order": {"agree": 3, "disagree": 0}, "mean_difference": 0.0333, "mean_absolute_difference_as_percent_of_the_mean_size": 0.0, "mean_absolute_difference_in_changes_between_members_as_percent_of_their_mean_size": 15.6}, "PBEsol against r²SCAN": {"on_each_member's_sign": {"agree": 3, "disagree": 0}, "on_each_pair's_order": {"agree": 3, "disagree": 0}, "mean_difference": 0.203, "mean_absolute_difference_as_percent_of_the_mean_size": 0.1, "mean_absolute_difference_in_changes_between_members_as_percent_of_their_mean_size": 3.9}}}, {"quantity": "shift from the substrate's own line, of a surface atom that the species has changed, in eV", "methods_and_checks": ["Plane-wave PAW DFT in VASP 6.6.1, as the difference of total energies with and without a core hole, corrected on a surface for the hole's periodic images. Each functional takes the same structure, which r²SCAN+rVV10 in our DFT code relaxed, mostly from a learned potential's proposal. Each element's binding energies are tied to one measured line, so the functionals' agreement on their size shows little, and it's their changes between members that test them. The runs have a frozen core, and on our test molecules r²SCAN's 2p shifts of Al, Si, P and S were on average 6 to 7% larger than all-electron PySCF's, by up to 0.6 eV, and some metals' were off by as large a share or more. A small shift whose initial- and final-state parts nearly cancel can be off by a larger one. A member with unlike atoms of an element gives the sort that its note names. Unless the quantity names an element, that atom can be of another element from one member to the next, as the one that binds comes first. Outside metals each face has its own zero, its vacuum level, so a change of binding energy between faces includes that of their potentials, and spectra wouldn't show it as it stands. Members can differ in their site and coverage, and their own records have the known errors."], "members": [{"member": "Co(CO)3(NO)", "note": "3d5/2 of surface Ru bonded to 9 Ru, and to N, Co and C of the species; its own record has a doubt; its sort is unchecked against measurements", "r²SCAN": -0.13, "RPBE": -0.11, "PBEsol": -0.1}, {"member": "CoCp(CO)2", "note": "3d5/2 of surface Ru bonded to 9 Ru, and to C and Co of the species; its sort is unchecked against measurements", "r²SCAN": -0.28, "RPBE": -0.27, "PBEsol": -0.26}, {"member": "CoCp2", "note": "3d5/2 of surface Ru bonded to 9 Ru, and to C of the species; its sort is unchecked against measurements", "r²SCAN": -0.37, "RPBE": -0.36, "PBEsol": -0.33}], "agreement": {"margin": 0.1, "all methods": {"on_each_member's_sign": {"agree": 2, "disagree": 0, "too_close_to_tell": 1}, "on_each_pair's_order": {"agree": 2, "disagree": 0, "too_close_to_tell": 1}}, "RPBE against r²SCAN": {"on_each_member's_sign": {"agree": 3, "disagree": 0}, "on_each_pair's_order": {"agree": 2, "disagree": 0, "too_close_to_tell": 1}, "mean_difference": 0.0133, "mean_absolute_difference_as_percent_of_the_mean_size": 5.1, "mean_absolute_difference_in_changes_between_members_as_percent_of_their_mean_size": 4.2}, "PBEsol against r²SCAN": {"on_each_member's_sign": {"agree": 2, "disagree": 0, "too_close_to_tell": 1}, "on_each_pair's_order": {"agree": 2, "disagree": 0, "too_close_to_tell": 1}, "mean_difference": 0.03, "mean_absolute_difference_as_percent_of_the_mean_size": 11.5, "mean_absolute_difference_in_changes_between_members_as_percent_of_their_mean_size": 8.3}}}]}